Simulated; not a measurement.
{"formula": "VI2Br", "space_group": "Amm2", "property": "altermagnetism and spin splitting", "method": {"name": "r²SCAN+U+rVV10 (U = 1 eV on V)", "program": "dft", "known_error": "Its classing of a given order agreed with a second analysis for all 137 antiferromagnets in our tests, so it is as sure as the calculated order and structure."}, "notes": ["The values leave out spin–orbit coupling.", "The remaining notes are on the crystal's structure and ground state.", "In our tests on five chlorides and bromides, the gap in r²SCAN with a U was up to 1.5 eV too narrow.", "With spin–orbit coupling a gap in r²SCAN+U+rVV10 is usually too narrow, so it needn't be nearer the real one than the gap without.", "r²SCAN+U+rVV10 can choose the wrong magnetic order, or give one to a crystal that really has none."], "structure": {"cell": {"a": 6.48, "b": 11.967, "c": 6.991}, "sites": [["V", "4c", 0.2558, 0, 0], ["I", "2a", 0, 0, 0.32], ["I", "2b", 0.5, 0, 0.6737], ["I", "4d", 0, 0.1615, 0.8523], ["Br", "4e", 0.5, 0.1462, 0.139]], "relaxed_in": "r²SCAN+U+rVV10 (U = 1 eV on V)", "starting_structure": "a calculated one from the Open Quantum Materials Database"}, "values": {"is_altermagnet": false, "largest_spin_moment_within_a_sphere_μB": 1.85}, "ground_state": {"method": "r²SCAN+U+rVV10", "program": "dft", "energy_above_hull_meV_per_atom": 46, "magnetic_order": "antiferromagnetic"}, "notes_on_the_results": {"notes": ["In the calculated order, spins are opposed in all of the V–V pairs at 3.17 Å and in all at 3.31 Å. The real crystal's pattern can be another.", "It isn't an altermagnet, since a translation takes one spin's atoms to the other's, which makes the two spins' bands the same at every k-point. None of the orders that were searched is one."]}}